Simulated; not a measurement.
{"formula": "CaBiVO5", "space_group": "Pbca", "property": "electric field gradients and quadrupole couplings", "method": {"name": "r²SCAN", "program": "dft", "known_error": "In our tests on 74 crystals, 83 quadrupole couplings of various elements lay typically 10% from the measured ones, and within 25% four times in five, though small ones can be far off."}, "notes": ["The gradients are for atoms at rest. Vzz is the tensor's principal value of largest size. A coupling is the size of eQVzz/h, for the isotope's tabulated quadrupole moment Q (Stone, IAEA, INDC(NDS)-0833, 2021, and for Bi arXiv:2503.19488). A site's number counts its element's sites in the structure's order. The gradients are calculated with harder PAW data than usual, which can change the gradients at elements other than Bi by about a tenth.", "Spin–orbit coupling is left out, which can move the gradients at and beside Bi. In our tests it moved some heavy elements' by next to nothing, and Bi's in Bi₂Se₃ by over half.", "The remaining notes are on the crystal's structure and ground state.", "With spin–orbit coupling a gap in r²SCAN is usually too narrow, so it needn't be nearer the real one than the gap without."], "caution": "Some of these results are doubtful; see the notes after them.", "structure": {"cell": {"a": 5.442, "b": 15.605, "c": 11.184}, "sites": [["Ca", "8c", 0.0059, 0.0527, 0.1408], ["Bi", "8c", 0.044, 0.7326, 0.1526], ["V", "8c", 0.0125, 0.0979, 0.5964], ["O", "8c", 0.0544, 0.1944, 0.6737], ["O", "8c", 0.1246, 0.5237, 0.8172], ["O", "8c", 0.1707, 0.623, 0.0254], ["O", "8c", 0.2057, 0.5669, 0.5476], ["O", "8c", 0.2445, 0.1555, 0.2682]], "relaxed_in": "r²SCAN", "starting_structure": "a measured one from the Crystallography Open Database"}, "values": {"sites": {"Ca": {"Vzz_1e21_V_per_m2": -1.21, "asymmetry": 0.26, "isotope": "43Ca", "quadrupole_coupling_size_MHz": 1.19, "highest_NQR_line_MHz": 0.254}, "Bi": {"Vzz_1e21_V_per_m2": -66.1, "asymmetry": 0.42, "Vzz_axis": "at 21° to its shortest bond (to O)", "isotope": "209Bi", "quadrupole_coupling_size_MHz": 674, "highest_NQR_line_MHz": 111}, "V": {"Vzz_1e21_V_per_m2": -2.48, "asymmetry": 0.95, "isotope": "51V", "quadrupole_coupling_size_MHz": 3.11, "highest_NQR_line_MHz": 0.602}, "O1": {"Vzz_1e21_V_per_m2": 3.02, "asymmetry": 0.94, "isotope": "17O", "quadrupole_coupling_size_MHz": 1.87, "highest_NQR_line_MHz": 0.5}, "O2": {"Vzz_1e21_V_per_m2": 1.48, "asymmetry": 0.44, "isotope": "17O", "quadrupole_coupling_size_MHz": 0.917, "highest_NQR_line_MHz": 0.265}, "O3": {"Vzz_1e21_V_per_m2": 3.02, "asymmetry": 0.7, "isotope": "17O", "quadrupole_coupling_size_MHz": 1.87, "highest_NQR_line_MHz": 0.52}, "O4": {"Vzz_1e21_V_per_m2": 1.73, "asymmetry": 0.68, "isotope": "17O", "quadrupole_coupling_size_MHz": 1.07, "highest_NQR_line_MHz": 0.299}, "O5": {"Vzz_1e21_V_per_m2": -6.92, "asymmetry": 0.91, "isotope": "17O", "quadrupole_coupling_size_MHz": 4.28, "highest_NQR_line_MHz": 1.15}}}, "ground_state": {"method": "r²SCAN", "program": "dft", "energy_above_hull_meV_per_atom": 0, "magnetic_order": "none"}, "notes_on_the_results": {"notes": ["By Löwdin's projections, Bi's p orbital along the axis of Vzz holds 0.69 electrons, and the two across it 0.50 each on average. These counts move charge from anions to cations, so they compare only between sites with like neighbours, and to about 0.03 electron. In our tests an imbalance of under 0.2 electron followed the gradient poorly.", "Where the asymmetry is near 1, Vzz's sign and axis say little.", "The remaining notes are on the crystal's structure and ground state.", "Learned potentials relaxed some other structures of this formula and put them higher, and DFT didn't calculate them, so one may still be lower.", "The ground state's band edges weren't searched for again with spin–orbit coupling, so its gap with that may be too wide.", "Without spin–orbit coupling, a wide gap in r²SCAN of an oxide of Bi is typically within about 10% of the measured edge of absorption."]}, "run_times": {"this_property": ["r²SCAN single point with electric field gradients (64 atoms, 48 k-points, 800 eV cutoff): 2.1 min on 16 vCPUs (AMD EPYC).", "r²SCAN single point (64 atoms, 48 k-points): 64 s on 16 vCPUs (AMD EPYC).", "Together these used 51 vCPU-minutes."]}}